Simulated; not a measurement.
{"formula": "Na2BiAcF8", "space_group": "Pmmm", "property": "relaxed structure and formation energy", "method": {"name": "r²SCAN", "program": "dft", "known_error": "On oxides and halides in our tests, it missed measured formation enthalpies by 0.07 eV per atom and volumes by 1% on average."}, "notes": ["A learned potential took the relaxation's first steps, and DFT finished it. No distortion of lower symmetry was looked for, except any that an order of spins or orbitals brings, so the crystal may be unstable against one.", "The values with spin–orbit coupling rest on a further run, with no atom moved. All the others leave it out. In our tests on four compounds of Pb, formation energies lay 0.12 eV per atom below measured enthalpies on average without the coupling, and 0.03 below with it.", "The hull is built from a list of measured and predicted phases of these elements, in the same method. Most of those were relaxed by a learned potential and then loosely by DFT, which in a few left the potential's cell as it was.", "Without spin–orbit coupling, which lowers free atoms of Tl, Pb, Bi and Po, the cohesive energy is too high.", "A label such as F1 counts that element's sites, in the structure's order.", "The formation energy is relative to bcc Na, rhombohedral Bi, fcc Ac and F₂ molecules.", "Our list of phases has no other structure of this formula, so none was compared.", "Actinium has no stable isotope, so this crystal is radioactive.", "Without spin–orbit coupling, the gap in r²SCAN of a compound of Pb, Bi or Po can be far wider than the real one, as it is in PbTe and Bi₂Te₃.", "With spin–orbit coupling a gap in r²SCAN is usually too narrow, so it needn't be nearer the real one than the gap without."], "values": {"formation_energy_eV_per_atom": -3.356, "energy_above_hull_meV_per_atom": 44, "cohesive_energy_eV_per_atom": 4.6, "band_gap_eV": 5.28, "gap_is_direct": false, "least_direct_gap_eV": 5.73, "density_g_per_cm3": 5.78, "volume_Å3_per_atom": 15.19, "magnetic_order": "none", "formation_energy_with_spin_orbit_eV_per_atom": -3.303, "band_gap_with_spin_orbit_eV": 4.47, "least_direct_gap_with_spin_orbit_eV": 4.93, "dimensions_of_bonding": 3, "is_polar": false, "nearest_neighbours_Å": {"Bi–F": 2.35, "Na–F": 2.41, "Ac–F": 2.47}, "neighbours": {"Na": "8 F (2 at 2.41, 4 at 2.48 and 2 at 2.54 Å) [NaF₈ cube]", "Bi": "8 F (4 at 2.35 and 4 at 2.41 Å) [BiF₈ cube]", "Ac": "8 F (4 at 2.47 and 4 at 2.51 Å) [AcF₈ cube]", "F1": "2 Bi at 2.41 Å and 2 Na at 2.41 Å", "F2": "2 Ac at 2.47 Å and 2 Na at 2.54 Å", "F3": "1 Bi at 2.35 Å, 2 Na at 2.48 Å and 1 Ac at 2.51 Å"}, "shortest_distances_of_other_pairs_Å": {"Na–Na": 3.79, "Na–Bi": 3.94}, "lowest_mixture_of_other_formulas": [{"formula": "NaBiF4", "space_group": "P3", "share_of_atoms": 0.5, "formation_energy_eV_per_atom": -2.763, "structure_is_from": "our own calculations"}, {"formula": "AcF3", "space_group": "P6_3cm", "share_of_atoms": 0.333, "formation_energy_eV_per_atom": -4.577, "structure_is_by_analogy": true}, {"formula": "NaF", "space_group": "Fm-3m", "share_of_atoms": 0.167, "formation_energy_eV_per_atom": -2.951, "structure_is_from": "the Materials Project"}], "energy_above_that_mixture_meV_per_atom": 44}, "structure": {"cell": {"a": 4.044, "b": 5.599, "c": 8.048}, "sites": [["Na", "2q", 0, 0, 0.2356], ["Bi", "1f", 0.5, 0.5, 0], ["Ac", "1h", 0.5, 0.5, 0.5], ["F", "2m", 0, 0.2666, 0], ["F", "2n", 0, 0.2469, 0.5], ["F", "4v", 0.5, 0.2557, 0.238]], "relaxed_in": "r²SCAN", "before_relaxation": {"source": "a calculated one from the Alexandria database", "space_group": "Pmmm", "cell": {"a": 4.078, "b": 5.691, "c": 8.118}, "sites": [["Na", "2q", 0, 0, 0.2359], ["Bi", "1f", 0.5, 0.5, 0], ["Ac", "1h", 0.5, 0.5, 0.5], ["F", "2m", 0, 0.2687, 0], ["F", "2n", 0, 0.2509, 0.5], ["F", "4v", 0.5, 0.2586, 0.2386]]}}, "notes_on_the_results": {"notes": ["Through its 8 F, Na shares edges with 4 Na, 4 Bi and 4 Ac. Through its 8 F, Bi shares edges with 8 Na, 2 Bi and 2 Ac. Through its 8 F, Ac shares edges with 8 Na, 2 Bi and 2 Ac.", "No moments survive from a start with parallel spins.", "The band gap is indirect, from the zone-boundary point k = (0.5, 0.5, 0) to the zone-boundary point k = (0, 0.5, 0.5). The least direct gap lies at the zone-boundary point k = (0, 0.5, 0.5). Here k is in the reciprocal axes of the conventional cell."]}, "run_times": {"relaxation_and_ground_state": ["The learned potential PET-MAD, first guess at the structure, which DFT may not use (12 atoms): 17 s on 4 vCPUs (Intel Xeon).", "r²SCAN single point, 3 runs (12 atoms): from 6 s (36 k-points) to 44 s (48 k-points, spin-polarised) on 4 vCPUs (Intel Xeon), summing to 75 s.", "r²SCAN relaxation (12 atoms, 48 k-points, 6 steps): 52 s on 4 vCPUs (Intel Xeon).", "r²SCAN single point with band energies, 2 runs (12 atoms, 48 k-points): 17 s (bands at 16 k-points) and 21 s (bands at 86 k-points) on 4 vCPUs (Intel Xeon).", "r²SCAN+SOC single point with band energies, 2 runs (12 atoms, 36 k-points): 14 s (bands at 14 k-points) and 4.4 min (with a search for the band edges over many further k-points) on 16 vCPUs.", "Together these used 86 vCPU-minutes."]}}